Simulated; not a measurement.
{"formula": "La2IrPt3Ge4", "space_group": "P-4m2", "property": "plasma frequency and Fermi velocity", "method": {"name": "r²SCAN", "program": "The DFT code and BoltzTraP2 26.3.1", "known_error": "In our tests on 28 metals, its plasma frequencies missed the measured ones by 13% in the median and were mostly too high, most of all in the magnets Fe and FeSn, at 1.7 and 2.6 times the measured."}, "notes": ["BoltzTraP2 interpolated the bands from 276 irreducible k-points. The sums over the Fermi surface are at 300 K, without spin–orbit coupling. The plasma frequency is Drude's, unscreened. All electrons are taken to have one mean free path λ, which isn't calculated. Correlations that make electrons heavier are left out.", "These are the figures of the magnetic order that is given, and can change much with that order."], "caution": "The crystal's structure or ground state is in some doubt; see the notes after the results.", "structure": {"cell": {"a": 4.328, "c": 10.245}, "sites": [["La", "2g", 0, 0.5, 0.2547], ["Ir", "1a", 0, 0, 0], ["Pt", "1b", 0.5, 0.5, 0], ["Pt", "2g", 0, 0.5, 0.6262], ["Ge", "1c", 0.5, 0.5, 0.5], ["Ge", "1d", 0, 0, 0.5], ["Ge", "2g", 0, 0.5, 0.8703]], "relaxed_in": "r²SCAN", "starting_structure": "a calculated one from the Alexandria database"}, "values": {"plasma_frequency_eV": 3.83, "rms_fermi_velocity_1e5_m_per_s": 4.3, "resistivity_times_mean_free_path_1e-16_ohm_m2": 15.3, "lowest_plasma_frequency_eV": 1.88, "highest_plasma_frequency_eV": 4.49, "resistivity_times_mean_free_path_along_best_axis_1e-16_ohm_m2": 11.2, "resistivity_times_mean_free_path_along_worst_axis_1e-16_ohm_m2": 56.4, "spin_polarisation_of_current_percent": 0}, "ground_state": {"method": "r²SCAN", "program": "dft", "energy_above_hull_meV_per_atom": 28, "magnetic_order": "ferromagnetic", "kind_of_order_is_decided_in_this_method": false}, "notes_on_the_results": {"notes": ["The plasma frequency is 4.49 eV in the ab plane and 1.88 along c, with a root mean square of 3.83.", "The resistivity times λ is 11.2 × 10⁻¹⁶ Ω m² in the ab plane and 56.4 along c, with a harmonic mean of 15.3.", "The mean plasma frequency is 2.70 eV for the majority spin and 2.71 eV for the minority spin, which add in squares. In these sums the two spins have 0.30 and 0.28 states per eV and atom, with root-mean-square velocities of 4.21 and 4.40 × 10⁵ m/s. With one relaxation time, the current's spin polarisation is 0%.", "The remaining notes are on the crystal's structure and ground state.", "The magnetic order is undecided, since the lowest states are too close to rank with confidence. DFT often gives a metal weak moments that the real one lacks, so this one's may not be real.", "Spin–orbit coupling takes the ground state's largest spin moment from 0.18 to 0.12 μB."]}, "run_times": {"this_property": ["r²SCAN single point with band energies, 5 runs (10 atoms, 512 k-points, spin-polarised): from 29 s (bands at 50 k-points) to 76 s (bands at 320 k-points) on 16 vCPUs (AMD EPYC), summing to 4.2 min.", "BoltzTraP2, band interpolation and Boltzmann transport, 3 runs (10 atoms): from 4 s (12 bands, 50 irreducible k-points) to 6 s (14 bands, 276 irreducible k-points) on 4 vCPUs (AMD EPYC), summing to 15 s.", "Together these used 68 vCPU-minutes."]}}